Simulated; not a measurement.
{"formula": "Ti2Ir2BiAs", "space_group": "Pm", "property": "point defect", "of": {"defect": "C on As's site", "site": ["As", "1a", 0.9938, 0, 0.5134]}, "method": {"name": "HSE06 supercell at one k-point, with the atoms held where r²SCAN left them after a search in PBEsol, and corrected for its size", "program": "VASP 6.6.1, with our DFT code for the band gap and the permittivities, and pydefect 0.10.1 for the correction"}, "notes": ["This method has missed carriers that trap themselves on low-spin Co in its oxides, so it may miss one on Ir here, and a level near a band edge may in truth be deeper.", "Only the nearest neighbours are listed, so longer bonds may be left out.", "The remaining notes are on the crystal's structure and ground state.", "With spin–orbit coupling a gap in r²SCAN is usually too narrow, so it needn't be nearer the real one than the gap without."], "caution": "Some of these results are doubtful; see the notes after them.", "values": {"host_band_gap_eV": 1.24, "stable_charges": [1, 0, -1], "transition_levels": [{"charges": "+1/0", "above_valence_band_eV": 0.21, "below_conduction_band_eV": 1.03}, {"charges": "0/-1", "above_valence_band_eV": 0.3, "below_conduction_band_eV": 0.94}]}, "structure": {"cell": {"a": 10.539, "b": 4.289, "c": 10.606, "beta": 109.55}, "sites": [["Ti", "1a", 0, 0, 0], ["Ti", "1a", 0.2403, 0, 0.7553], ["Ti", "1a", 0.489, 0, 0.5099], ["Ti", "1a", 0.748, 0, 0.2739], ["Ti", "1b", 0.1194, 0.5, 0.3985], ["Ti", "1b", 0.3729, 0.5, 0.1353], ["Ti", "1b", 0.6128, 0.5, 0.8787], ["Ti", "1b", 0.8736, 0.5, 0.635], ["Ir", "1a", 0.0018, 0, 0.7563], ["Ir", "1a", 0.238, 0, 0.5174], ["Ir", "1a", 0.5071, 0, 0.2729], ["Ir", "1a", 0.7437, 0, 0.0078], ["Ir", "1b", 0.1239, 0.5, 0.1172], ["Ir", "1b", 0.3595, 0.5, 0.8732], ["Ir", "1b", 0.604, 0.5, 0.6242], ["Ir", "1b", 0.8728, 0.5, 0.4009], ["Bi", "1a", 0.2441, 0, 0.2622], ["Bi", "1a", 0.4926, 0, 0.0118], ["Bi", "1a", 0.7433, 0, 0.7555], ["Bi", "1b", 0.8746, 0.5, 0.1407], ["As", "1a", 0.9938, 0, 0.5134], ["As", "1b", 0.1202, 0.5, 0.8783], ["As", "1b", 0.3651, 0.5, 0.6342], ["As", "1b", 0.6203, 0.5, 0.39]], "relaxed_in": "r²SCAN", "starting_structure": "a calculated one from the Open Quantum Materials Database"}, "ground_state": {"method": "r²SCAN", "program": "our DFT code", "energy_above_hull_meV_per_atom": 69, "magnetic_order": "none"}, "notes_on_the_results": {"notes": ["Charges from +1 to −1 were calculated, in a supercell of 72 atoms whose images lie 10.5 Å apart. There, at one mean-value k-point, away from Γ, VASP relaxed twelve defect structures with PBEsol, and then, with r²SCAN, the best at each charge that the defect held. A relaxation stops, often at its first step in the second functional, once it is predicted to gain under 4 meV more in the first or 8 meV in the second, and that gain is counted. One that runs out of steps may have up to 50 meV left. The size correction (after Kumagai and Oba) uses a static permittivity of 27. Of three sites it is on the one that is lowest at a charge of −1, by 0.05 and 0.09 eV in PBEsol. Its other charges were started only there, and on another site its levels may differ. Of the four sites that As has, only three were calculated.", "VASP then ran HSE06 on three of the defect's structures and on the perfect cell, with the atoms held. Those are the states that were stable in r²SCAN or might become so, and the hybrid hasn't tested any other charge. The valence-band top is the perfect cell's highest level, moved by r²SCAN's step from its k-point to the true top, and the gap of 1.2 eV is HSE06's by our DFT code. These values leave out spin–orbit coupling, which narrows the ground state's gap by 0.12 eV.", "As the Fermi level rises through the gap, the defect's charge goes from +1 to 0, then −1. (+1/0) lies 0.21 eV above the valence-band top and 1.03 eV below the conduction-band bottom. (0/−1) lies 0.30 eV above the valence-band top and 0.94 eV below the conduction-band bottom.", "Counting from the valence-band top, the study from r²SCAN's energies, in the same gap, has (+1/0) at 0.25 eV; (0/−1) at 0.31 eV. Not all of that study's levels are settled.", "At a charge of −1, it has 3 Ir at 2.27 to 2.30 Å and 3 Ti at 2.64 to 2.71 Å, where As had 4 Ir at 2.55 to 2.58 Å and 6 Ti at 2.96 to 2.99 Å (of which 3 Ti are now 3.18 to 3.25 Å away and 1 Ir is now 3.20 Å away), and lies 0.5 Å off the site. At a charge of 0, with one unpaired electron and 76% of the atoms' spin on four Ti, it has 3 Ir at 2.19 to 2.24 Å and 3 Ti at 2.54 to 2.66 Å, where As had 4 Ir at 2.55 to 2.58 Å and 6 Ti at 2.96 to 2.99 Å (of which 3 Ti are now 3.37 to 3.42 Å away and 1 Ir is now 3.38 Å away), and lies 0.7 Å off the site. At a charge of +1, it has 3 Ir at 2.17 to 2.22 Å and 3 Ti at 2.50 to 2.67 Å, where As had 4 Ir at 2.55 to 2.58 Å and 6 Ti at 2.96 to 2.99 Å (of which 3 Ti are now 3.41 to 3.53 Å away and 1 Ir is now 3.40 Å away), and lies 0.7 Å off the site.", "The charge 0 is stable by only 0.04 eV, which is within this method's error, so it may not be stable at all.", "The remaining notes are on the crystal's structure and ground state.", "The ground state's band edges weren't searched for again with spin–orbit coupling, so its gap with that may be too wide.", "Spin–orbit coupling narrows the gap in r²SCAN little, if at all. In our tests on such compounds of Pb, Bi or Po, that gap was typically 20 to 30% narrower than HSE06's, which may itself be too wide."], "on_the_method": {"known_error": "Only two deep acceptors' levels were checked, which were 0.06 and 0.13 eV deeper than measured."}}, "run_times": {"this_property": ["Our DFT code, r²SCAN single point (24 atoms, 24 k-points): 58 s on 4 vCPUs (Intel Xeon).", "Our DFT code, HSE06 single point with band energies (24 atoms, 48 k-points, bands at 1 k-point): 7.2 min on 32 vCPUs (Intel Xeon).", "Our DFT code, r²SCAN single point with band energies (24 atoms, 48 k-points, bands at 4 k-points): 12 s on 16 vCPUs (AMD EPYC).", "Our DFT code, r²SCAN DFPT Γ-point phonons, permittivity and Born charges with their ground state (24 atoms, 63 k-points, 250-point k-mesh for the density and further k-points of its own for the field's response): 12 min on 16 vCPUs (AMD EPYC).", "pydefect, finite-size charge corrections, 12 runs: 2 to 4 s each on 4 vCPUs (AMD EPYC), summing to 35 s.", "Its runs, timed or not, include those on the perfect crystal, and the semilocal search for the defect's structures."]}}